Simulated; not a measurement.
{"formula": "Cs2PoF7", "space_group": "C2/c", "property": "magnetic ground state among collinear orders", "method": {"name": "r²SCAN", "program": "dft", "known_error": "On insulators without a U in our tests, it told rightly whether a magnet has a net moment or is an antiferromagnet in 124 of 135, missed measured ordered moments by 0.4 μB on average, and gave an order to 9 of 22 that really have none."}, "notes": ["The moments are spins alone, and a site's is that within a sphere whose radius is about 0.4 of its atom's shortest bond.", "A label such as F1 counts that element's sites, in the structure's order.", "The values leave out spin–orbit coupling.", "Nearly all the compounds of Po from which the hull is built are copies of like elements' compounds, so a missing competing phase is likelier than usual.", "Without spin–orbit coupling, the gap in r²SCAN of a compound of Pb, Bi or Po can be far wider than the real one, as it is in PbTe and Bi₂Te₃."], "caution": "Some of these results are doubtful; see the notes after them.", "structure": {"cell": {"a": 15.314, "b": 7.25, "c": 8.857, "beta": 130}, "sites": [["Cs", "8f", 0.1709, 0.0071, 0.2189], ["Po", "4e", 0, 0.5517, 0.25], ["F", "4e", 0, 0.8476, 0.25], ["F", "8f", 0.0713, 0.3718, 0.0373], ["F", "8f", 0.1057, 0.317, 0.4135], ["F", "8f", 0.1588, 0.3758, 0.8348]], "relaxed_in": "r²SCAN", "starting_structure": "a guess, made by putting other elements into another crystal's structure, with its cell estimated from like compounds, by learned potentials and a fit to DFT's volumes"}, "values": {"magnetic_order": "antiferromagnetic", "kind_of_order_is_decided_in_this_method": true, "net_moment_μB_per_formula_unit": 0.0, "site_moments_μB": {"Po": [0.11, -0.11], "F1": [0.08, -0.08], "F2": [0.11, -0.11], "F3": [0.14, -0.14], "F4": [0.11, -0.11]}, "list_of_orders": [{"order": "the ground state's order (spins opposed in all of the F2–F2 pairs at 2.61 Å and half of the F4–F4 pairs at 3.03 Å)", "energy_meV_per_magnetic_atom": -0.7}, {"order": "spins opposed in all of the F2–F2 pairs at 2.61 Å and none of the F4–F4 pairs at 3.03 Å", "energy_meV_per_magnetic_atom": -0.7}, {"order": "spins opposed in all of the F2–F2 pairs at 2.61 Å and all of the F4–F4 pairs at 3.03 Å", "energy_meV_per_magnetic_atom": -0.7}, {"order": "parallel spins", "energy_meV_per_magnetic_atom": 0}]}, "ground_state": {"method": "r²SCAN", "program": "dft", "energy_above_hull_meV_per_atom": 0}, "notes_on_the_results": {"notes": ["By their coarse meshes of k-points, the list's energies can be several meV off.", "The crystal's relaxation moved far from the starting structure.", "Spins are parallel out to 2.57 Å, and opposed in all of the F2–F2 pairs at 2.61 Å and in none of the F3–F3 pairs at 2.61 Å. Each spin is spread over several atoms or lies between them. The spin density's absolute value adds up to 1.09 μB per formula unit, and the moments within atomic spheres, without their signs, to 0.90. The state that counts as parallel spins has a net moment of 1.00 μB per formula unit.", "This is the lowest state found from 16 collinear starts. The list's distances and energies, per Po or F atom, are from rougher runs with fewer k-points, on the structure relaxed from parallel spins. With the full k-points, and relaxed only where that promised a gain, this state lies 0.7 meV per Po or F atom below parallel spins. Relaxing this order promised next to no gain, so its structure is the one to which the parallel start relaxed. The list leaves out the starts that lost their opposed spins, or that were compared only on other k-points, and some higher states.", "The ground state's band edges weren't searched for again with spin–orbit coupling, so its gap with that may be too wide."]}}